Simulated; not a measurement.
{"formula": "Ba3WN4", "space_group": "Pbca", "property": "spin–orbit splittings at the band edges", "method": {"name": "r²SCAN with spin–orbit coupling", "program": "dft", "known_error": "In our tests on 11 semiconductors with no atom heavier than tellurium, r²SCAN's split-off energies were typically 5% under the measured ones (in Carrier and Wei, arXiv:cond-mat/0403409), while its gaps are usually too narrow, and its spin splittings have had only one test against measurement (Sakano et al., arXiv:1205.3005)."}, "notes": ["The bands, and so the gap, were made self-consistent with spin–orbit coupling, with no atom moved.", "The crystal has an inversion, which with time reversal keeps every level twofold, so no band's spins are split.", "Coordinates of k are in the reciprocal axes of the conventional cell.", "The remaining notes are on the crystal's structure and ground state.", "The gap in r²SCAN is typically 20 to 30% too narrow, by our tests."], "structure": {"cell": {"a": 10.433, "b": 12.2, "c": 10.902}, "sites": [["Ba", "8c", 0.0319, 0.1051, 0.1249], ["Ba", "8c", 0.1251, 0.6432, 0.0294], ["Ba", "8c", 0.1994, 0.1196, 0.7216], ["W", "8c", 0.1982, 0.1142, 0.4038], ["N", "8c", 0.0731, 0.0161, 0.3472], ["N", "8c", 0.1207, 0.2192, 0.5034], ["N", "8c", 0.1894, 0.5368, 0.506], ["N", "8c", 0.2111, 0.6779, 0.2727]], "relaxed_in": "r²SCAN", "starting_structure": "a calculated one from the Materials Project"}, "values": {"r²SCAN_gap_without_the_coupling_eV": 2.26, "r²SCAN_gap_with_the_coupling_eV": 2.25, "valence_top_at": "Γ", "conduction_bottom_at": "near k = (0, 0.25, 0)", "valence_spin_splitting_meV": 0, "valence_spin_splitting_coefficient_α_eV_Å": 0, "conduction_spin_splitting_meV": 0, "conduction_spin_splitting_coefficient_α_eV_Å": 0}, "ground_state": {"method": "r²SCAN", "program": "dft", "energy_above_hull_meV_per_atom": 0, "magnetic_order": "none"}, "notes_on_the_results": {"notes": ["Without the coupling, neither edge is a threefold level that lies clear of the other bands, so no split-off energy is given."]}, "run_times": {"this_property": ["r²SCAN+SOC single point with band energies (64 atoms, 8 k-points, with a search for the band edges over many further k-points): 2.4 min on 16 vCPUs (AMD EPYC)."]}}